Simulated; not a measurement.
{"formula": "MgRhIn4", "space_group": "Pmma", "property": "relaxed structure and formation energy", "method": {"name": "r²SCAN", "program": "dft", "known_error": "On alloys and other crystals with few anions or none in our tests, it missed measured formation enthalpies by 0.05 eV per atom and volumes by 1.5% on average. Its competing phases and elements may have used any of our builds. Put on one zero, their energies agreed within 0.13 meV per atom in nine of ten, but about one magnetic run in fifty ended in another state."}, "notes": ["A learned potential took the relaxation's first steps, and DFT finished it. No distortion of lower symmetry was looked for, except any that an order of spins or orbitals brings, so the crystal may be unstable against one.", "The hull is built from a list of measured and predicted phases of these elements, in the same method. Most of those were relaxed by a learned potential and then loosely by DFT, which in a few left the potential's cell as it was.", "In our tests the cohesive energies of 22 transition metals missed by 0.4 eV per atom on average, and a compound carries its elements' errors in proportion.", "The states at the Fermi level are averaged over about 0.1 eV.", "A label such as In1 counts that element's sites, in the structure's order.", "The formation energy is relative to hcp Mg, fcc Rh and tetragonal In."], "structure": {"cell": {"a": 8.906, "b": 4.161, "c": 7.155}, "sites": [["Mg", "2e", 0.25, 0, 0.428], ["Rh", "2e", 0.25, 0, 0.8015], ["In", "2a", 0, 0, 0], ["In", "2f", 0.25, 0.5, 0.0889], ["In", "4j", 0.0665, 0.5, 0.6834]], "relaxed_in": "r²SCAN", "before_relaxation": {"source": "a guess, made by putting other elements into another crystal's structure, and relaxing or resizing it with learned potentials", "space_group": "Pmma", "cell": {"a": 8.976, "b": 4.107, "c": 7.135}, "sites": [["Mg", "2e", 0.25, 0, 0.4279], ["Rh", "2e", 0.25, 0, 0.8023], ["In", "2a", 0, 0, 0], ["In", "2f", 0.25, 0.5, 0.0927], ["In", "4j", 0.0675, 0.5, 0.6813]]}}, "values": {"formation_energy_eV_per_atom": -0.287, "energy_above_hull_meV_per_atom": 25, "cohesive_energy_eV_per_atom": 3.08, "band_gap_eV": 0.0, "states_at_fermi_level_per_eV_per_atom": 0.3, "unenhanced_sommerfeld_coefficient_mJ_per_K2_per_mol_of_atoms": 0.71, "density_g_per_cm3": 7.35, "volume_Å3_per_atom": 22.09, "magnetic_order": "none", "dimensions_of_bonding": 3, "is_polar": false, "nearest_neighbours_Å": {"Rh–In": 2.64, "Mg–Rh": 2.67}, "neighbours": {"Mg": "1 Rh at 2.67 Å and 10 In (2 at 3.20, 4 at 3.22 and 4 at 3.59 Å)", "Rh": "8 In (2 at 2.64, 4 at 2.78 and 2 at 2.93 Å) and 1 Mg at 2.67 Å", "In1": "2 Rh at 2.64 Å (180° apart) and 8 In (4 at 3.11 and 4 at 3.13 Å)", "In2": "2 Rh at 2.93 Å, 8 In (4 at 3.11, 2 at 3.26 and 2 at 3.33 Å) and 2 Mg at 3.20 Å [distorted cuboctahedron]", "In3": "2 Rh at 2.78 Å, 6 In at 2.88 to 3.33 Å and 4 Mg (2 at 3.22 and 2 at 3.59 Å)"}, "lowest_mixture_of_other_formulas": [{"formula": "Mg3Rh2In7", "space_group": "C2/c", "share_of_atoms": 0.462, "formation_energy_eV_per_atom": -0.333, "structure_is_by_analogy": true}, {"formula": "RhIn3", "space_group": "P4_2/mnm", "share_of_atoms": 0.359, "formation_energy_eV_per_atom": -0.392, "structure_is_from": "the Materials Project"}, {"formula": "Mg2In5", "space_group": "P4/mbm", "share_of_atoms": 0.179, "formation_energy_eV_per_atom": -0.096, "structure_is_by_analogy": true}], "energy_above_that_mixture_meV_per_atom": 25}, "notes_on_the_results": {"notes": ["Another structure of this formula, one from Alexandria in space group I4/mcm, lies 14 meV per atom below the crystal. That structure has a formation energy of −0.301 eV per atom and 21.7 Å³ per atom, and is listed with 12 atoms in its primitive cell. On its own mesh of k-points, that structure's gap is zero in r²SCAN.", "The relaxed crystal is itself among the listed phases, one built by analogy with a form of CaRhIn₄.", "No lower state came from starting with parallel or opposed spins."]}, "run_times": {"relaxation_and_ground_state": ["The learned potential PET-MAD, first guess at the structure, which DFT may not use (12 atoms): 13 s on 4 vCPUs (AMD EPYC).", "r²SCAN single point, 8 runs (12 atoms): from 27 s (126 k-points, light settings) to 65 s (320 k-points) on 4 vCPUs (Intel Xeon), summing to 5.5 min.", "r²SCAN single point, 4 runs (24 atoms, 72 k-points, spin-polarised, light settings): 7 to 21 s each on 16 vCPUs, summing to 46 s.", "r²SCAN relaxation, 2 runs (12 atoms): 11 s (144 k-points, 7 steps) and 12 s (320 k-points, 5 steps) on 16 vCPUs (AMD EPYC).", "r²SCAN single point with band energies (12 atoms, 168 k-points, bands at 177 k-points): 7 s on 16 vCPUs (AMD EPYC).", "Together these used 43 vCPU-minutes."]}}